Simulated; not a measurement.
{"formula": "TiBr2", "space_group": "P-3m1", "property": "relaxed structure and ground state", "method": {"name": "LAK", "program": "VASP 6.6.1", "in_general": "The crystal is relaxed with density functional theory in VASP, a plane-wave PAW code, using LAK, a meta-GGA functional, with spin. DFT starts from a learned potential's guess (PET-MAD or PET-OMat) where that lies near the starting structure, and from the starting structure too where the guess goes far. A few collinear magnetic orders are tried wherever a moment survives, and the relaxation keeps the starting symmetry unless such an order lowers it. All this is at 0 K, for perfectly ordered crystals, without zero-point energy, spin–orbit coupling, a Hubbard U or long-range dispersion forces. VASP gives the energies, forces and stresses, and our own optimiser moves the atoms and the cell, with the stress corrected for the finite cutoff."}, "structure": {"cell": {"a": 3.937, "c": 6.27}, "sites": [["Ti", "1a", 0, 0, 0], ["Br", "2d", "1/3", "2/3", 0.2412]], "relaxed_in": "LAK", "starting_structure": "a calculated one from the Materials Project", "before_relaxation": {"space_group": "P-3m1", "cell": {"a": 3.881, "c": 6.424}, "sites": [["Ti", "1a", 0, 0, 0], ["Br", "2d", "1/3", "2/3", 0.2349]]}}, "values": {"volume_Å3_per_atom": 28.06, "density_g_per_cm3": 4.1, "formation_energy_eV_per_atom": -1.367, "band_gap_eV": 1.17, "least_direct_gap_eV": 1.31, "magnetic_order": "antiferromagnetic", "net_spin_moment_μB_per_formula_unit": 0.0, "largest_atomic_spin_moment_μB": 1.59}, "measured": ["Measured at an unlisted temperature: a = 3.629 Å and c = 6.492 Å (Ehrlich et al., Zeitschrift für anorganische und allgemeine Chemie 312, 80, 1961; COD 1535971). The relaxed volume is 13.7% larger. Only the cell is compared, since that entry's coordinates are uncertain."], "notes_on_the_results": {"notes": ["Relaxed TiBr₂: space group P-3m1, 3 atoms in the primitive cell, 28.06 Å³ per atom, 4.10 g/cm³", "Neighbours: Ti has 6 Br at 2.73 Å [TiBr₆ octahedron]. Br has 3 Ti at 2.73 Å. The shortest Ti–Ti distance is 3.94 Å.", "The strongest bonds, judged by their lengths, form layers, and the shortest contact between those is Br–Br at 3.96 Å.", "DFT ends in this structure both from the starting structure and from a learned potential's guess.", "Formation energy: −1.367 eV per atom, from ω-Ti (space group P6/mmm, ferrimagnetic in LAK, unlike the real metal; LAK puts this form 16 meV per atom lower than hcp Ti) and solid Br₂ (space group Cmce).", "Magnetism: antiferromagnetic, with no net moment. Spins are opposed in 2/3 of the Ti–Ti pairs at 3.94 Å. The spins form alternating (011) layers, 3.0 Å apart. The moments within atomic spheres, whose radii are about 0.4 of each atom's shortest bond and so grow with it, are Ti ±1.59 μB.", "This is the lowest state found from seven collinear starts. On the structure relaxed from parallel spins, rougher runs with fewer k-points give the states these energies in meV per Ti, by the share of Ti–Ti pairs that are opposed: this order (2/3 at 3.97 Å, all at 6.23 Å and 2/3 at 6.87 Å), −16.1; 2/3 at 3.97 Å, none at 6.23 Å and 2/3 at 6.87 Å, −15.6; 2/3 at 3.97 Å, all at 6.23 Å and 1/3 at 6.87 Å, −14.5; 2/3 at 3.97 Å, none at 6.23 Å and 1/3 at 6.87 Å, −13.7; parallel, 0. With each relaxed and with the full k-points, this state lies 17.4 meV per Ti below parallel spins. The list leaves out further states, from −1.0 up.", "This order strains the crystal by up to 0.3%, which is averaged out in the structure above.", "Band gap (LAK): 1.17 eV, indirect. The least direct gap is 1.31 eV. That is in the zone of the magnetic cell, which is twice as large as the crystal's primitive cell and folds its bands."]}, "run_times": {"this_calculation": ["VASP, LAK single point, 12 runs: from 33 s (3 atoms, 75 k-points, spin-polarised, light settings) to 9.6 min (12 atoms, 48 k-points, spin-polarised, light settings) on 4 vCPUs, summing to 52 min.", "The learned potential PET-OMat, finite-difference Hessian to precondition DFT's relaxation, 6 runs: from 8 s (6 atoms) to 12 s (3 atoms) on 4 vCPUs, summing to 61 s.", "VASP, LAK relaxation, 4 runs (spin-polarised): from 3.5 min (6 atoms, 36 k-points, 4 steps) to 6.5 min (6 atoms, 144 k-points, 3 steps) on 16 vCPUs, summing to 21 min.", "VASP, LAK relaxation, 2 runs (3 atoms, spin-polarised): 2.1 min (75 k-points, 4 steps) and 2.4 min (144 k-points, 3 steps) on 4 vCPUs (Intel Xeon).", "VASP, LAK single point with band energies (6 atoms, 144 k-points, bands at 133 k-points, spin-polarised): 7.2 min on 16 vCPUs (AMD EPYC).", "Together these used 11 vCPU-hours."]}}